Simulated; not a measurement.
{"formula": "Li6Au5Zn", "space_group": "C2/m", "property": "electric field gradients and quadrupole couplings", "method": {"name": "r²SCAN", "program": "dft", "known_error": "These runs use's own PAW data, which differ from the ground state's."}, "notes": ["The gradients are for atoms at rest. Vzz is the tensor's principal value of largest size. A coupling is the size of eQVzz/h, for the isotope's tabulated quadrupole moment Q (Stone, IAEA, INDC(NDS)-0833, 2021). A site's number counts its element's sites in the structure's order.", "Spin–orbit coupling is left out, which can move the gradients at and beside Au. In our tests it moved some heavy elements' by next to nothing, and Bi's in Bi₂Se₃ by over half."], "caution": "Some of these results are doubtful; see the notes after them.", "values": {"sites": {"Li1": {"Vzz_1e21_V_per_m2": -0.06, "asymmetry": 0.25, "isotope": "7Li", "quadrupole_coupling_size_MHz": 0.054, "highest_NQR_line_MHz": 0.027}, "Li2": {"Vzz_1e21_V_per_m2": -0.05, "asymmetry": 0.97, "isotope": "7Li", "quadrupole_coupling_size_MHz": 0.051, "highest_NQR_line_MHz": 0.03}, "Au1": {"Vzz_1e21_V_per_m2": 12.6, "asymmetry": 0.8, "Vzz_axis": "at 46° to its shortest bond (to Li)", "isotope": "197Au", "quadrupole_coupling_size_MHz": 166, "highest_NQR_line_MHz": 91.7}, "Au2": {"Vzz_1e21_V_per_m2": 19.8, "asymmetry": 0.58, "Vzz_axis": "at 49° to its shortest bond (to Li)", "isotope": "197Au", "quadrupole_coupling_size_MHz": 262, "highest_NQR_line_MHz": 138}, "Au3": {"Vzz_1e21_V_per_m2": 15.3, "asymmetry": 0.98, "isotope": "197Au", "quadrupole_coupling_size_MHz": 202, "highest_NQR_line_MHz": 116}, "Zn": {"Vzz_1e21_V_per_m2": 3.24, "asymmetry": 0.25, "isotope": "67Zn", "quadrupole_coupling_size_MHz": 9.57, "highest_NQR_line_MHz": 2.84}}}, "structure": {"cell": {"a": 13.714, "b": 5.662, "c": 4.627, "beta": 97.37}, "sites": [["Li", "4g", 0, 0.243, 0], ["Li", "8j", 0.1701, 0.2467, 0.6748], ["Au", "2c", 0, 0, 0.5], ["Au", "4i", 0.1662, 0, 0.1694], ["Au", "4i", 0.3405, 0, 0.8301], ["Zn", "2d", 0, 0.5, 0.5]], "relaxed_in": "r²SCAN", "starting_structure": "a calculated one from the Alexandria database"}, "ground_state": {"method": "r²SCAN", "program": "dft", "energy_above_hull_meV_per_atom": 22, "magnetic_order": "none"}, "notes_on_the_results": {"notes": ["By Löwdin's projections in the DFT code, Au1's d orbitals hold 9.83 electrons, and dxy + dx²−y² − (dxz + dyz)/2 − dz² is −0.03, with z along the axis of Vzz; Au2's d orbitals hold 9.82 electrons, and dxy + dx²−y² − (dxz + dyz)/2 − dz² is −0.03, with z along the axis of Vzz; Au3's d orbitals hold 9.81 electrons, and dxy + dx²−y² − (dxz + dyz)/2 − dz² is −0.03, with z along the axis of Vzz. These counts move charge from anions to cations, so they compare only between sites with like neighbours, and to about 0.03 electron. A positive imbalance makes Vzz more positive, but uneven p orbitals, which aren't counted, often outweigh it.", "The gradient at Au1, Au2 and Au3 is less sure than the known error says. Those of linear gold(I) were 11 to 38% too small, and those of square-planar gold(III) up to 1.9 mm/s off, most of all where the measured one is near zero.", "At Li1, Li2 and Zn, a coarser mesh of k-points may change the gradient by up to a quarter, or by 0.04 × 10²¹ V/m² where it is small.", "Where the asymmetry is near 1, Vzz's sign and axis say little."]}, "run_times": {"this_property": ["r²SCAN single point with electric field gradients (12 atoms, 1,152 k-points): 51 s on 4 vCPUs (Intel Xeon).", "r²SCAN single point with electric field gradients on a coarser k-mesh as a check (12 atoms, 540 k-points): 72 s on 4 vCPUs (Intel Xeon).", "r²SCAN single point (12 atoms, 540 k-points): 11 s on 16 vCPUs (Intel Xeon).", "Together these used 11 vCPU-minutes."]}}